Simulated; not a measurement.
{"formula": "Li4CoMn3O8", "space_group": "C2/m", "property": "refractive index and optical absorption", "method": {"name": "r²SCAN+U by independent particles, moved to HSE06's gap, without excitons, local fields, phonons or spin–orbit coupling", "program": "dft", "known_error": "We have no test on magnets, and in our tests on 54 other crystals with direct gaps over 1.2 eV, it missed the refractive index measured below the gap by 3% on average."}, "notes": ["HSE06 can hold up moments and open a false gap in a compound that is really a metal, as many with one d electron or a mixed valence are.", "The onsets share the error of HSE06's gap. In our tests on 44 magnetic insulators of 3d metals, HSE06 missed the measured gap, mostly an edge of absorption, by 0.7 eV on average, and was usually too wide.", "Coordinates of k are in the reciprocal axes of the conventional cell.", "The remaining notes are on the crystal's structure and ground state.", "In our tests on oxides, the gap in r²SCAN with a U missed measured ones by 0.5 eV on average, and was about as often too wide as too narrow.", "r²SCAN+U can choose the wrong magnetic order, or give one to a crystal that really has none."], "caution": "Some of these results are doubtful; see the notes after them.", "values": {"refractive_index_at_long_wavelengths": 2.18, "electronic_permittivity": 4.75, "refractive_index_at_589_nm": 2.34, "refractive_index_at_589_nm_by_polarisation": {"at 23° from a": 2.2, "at 59° from c": 2.39, "along b": 2.42}, "birefringence_at_long_wavelengths": 0.182, "birefringence_at_589_nm": 0.222, "abbe_number": null, "onset_of_direct_absorption_at_1_per_μm_eV": 2.29, "onset_above_band_gap_eV": 0.56, "onset_of_direct_absorption_at_10_per_μm_eV": 2.96, "direct_absorption_at_589_nm_per_μm": 0, "efficiency_of_an_ideal_solar_cell_0.5_μm_thick_by_direct_absorption_percent": 11.4}, "structure": {"cell": {"a": 9.964, "b": 5.985, "c": 5.939, "beta": 125.7}, "sites": [["Li", "2a", 0, 0, 0], ["Li", "2b", 0, 0.5, 0], ["Li", "4f", 0.25, 0.25, 0.5], ["Co", "2c", 0, 0, 0.5], ["Mn", "2d", 0, 0.5, 0.5], ["Mn", "4e", 0.25, 0.25, 0], ["O", "4i", 0.2498, 0, 0.7915], ["O", "4i", 0.2631, 0, 0.2839], ["O", "8j", 0.0104, 0.2699, 0.7395]], "relaxed_in": "r²SCAN+U (U = 2.3 eV on Co and 1.7 eV on Mn)", "starting_structure": "a calculated one from the Materials Project"}, "ground_state": {"method": "r²SCAN+U", "program": "dft", "energy_above_hull_meV_per_atom": 40, "magnetic_order": "ferrimagnetic", "kind_of_order_is_decided_in_this_method": false}, "notes_on_the_results": {"notes": ["Every transition is moved up by 1.23 eV, which makes the least direct gap 2.22 eV, as in HSE06. The band gap in HSE06 is 1.72 eV, and without phonons nothing is absorbed between the two. The calculated cell is nearly 4 copies of a smaller one, whose bands it folds together, so the least direct gap here may be an indirect gap of that smaller cell.", "The transition across r²SCAN+U's least direct gap, at the zone-boundary point k = (0.5, 0.5, −0.5) in this cell's folded zone, is forbidden or nearly so: its Kane energy 2|p|²/m is under 0.01 eV. No transition at that point up to 3.0 eV higher has a mean Kane energy of 1 eV.", "Some polarisation reaches 1 per μm at 2.25 eV, and at 2.62 eV all of them do, a spread of 0.37 eV. The first polarisation lies along b and the last at 63° from a, 90° apart.", "Up to 9 eV, the mean ε₂, smoothed by 0.1 eV, has peaks of 1.8 at 3.1 eV, 4.7 at 5.2 eV, 3.9 at 6.0 eV and 5.1 at 7.6 eV.", "The mean index rises by 0.1705 from 656 to 486 nm, for an Abbe number of 7.9, which doesn't count, since the crystal absorbs at or near those wavelengths.", "Sunlight (AM1.5G) offers 21.8 mA/cm² above the band gap of 1.72 eV, of which a film 500 nm thick on a mirror, with no reflection at its front, absorbs 8.9 by direct transitions. With only the radiative loss of a perfect absorber with that gap, a film's efficiency would be 11.4%. That is as uncertain as the absorption near the edge.", "The shift exceeds the gap that it corrects, so the strength of the absorption near the edge is uncertain. Where that absorption is strong, the index is uncertain too, even at long wavelengths. In a magnet one shift for all transitions is crude, and those within an ion's own shell, which colour many such crystals, are missing.", "The remaining notes are on the crystal's structure and ground state.", "The magnetic order is undecided, since the lowest states are too close to rank with confidence.", "The gap depends on the order: in r²SCAN+U and on the same k-points, another state, with opposed spins and no net moment, has a gap that is 0.29 eV wider."]}, "run_times": {"this_property": ["HSE06 single point with band energies (16 atoms, 48 k-points, bands at 4 k-points, spin-polarised): 80 s on 16 vCPUs (Intel Xeon).", "r²SCAN+U single point with independent-particle optics (16 atoms, 320 k-points, 80-point k-mesh for the optics, 123 bands, k·p interpolation between the k-points, spin-polarised): 1.8 min on 16 vCPUs (Intel Xeon).", "r²SCAN+U single point with independent-particle optics (16 atoms, 320 k-points, 1 k-point for the optics, 40 empty bands, spin-polarised): 45 s on 16 vCPUs (Intel Xeon).", "Together these used 63 vCPU-minutes."]}}